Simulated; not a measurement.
{"material": "AlN with Ca on 8.33% of the cation sites and Si on 8.33% of the cation sites, stress-free", "series": ["AlN with 4 X on cation sites and 4 Si on cation sites, in a cell of 48 formula units, stress-free: the element X changes", "AlN with 4 Ca on cation sites and 4 X on cation sites, in a cell of 48 formula units, stress-free: the element X changes", "AlN with n Ca on cation sites and n Si on cation sites, in a cell of 48 formula units, stress-free: the number n changes", "Wurtzites with 4 Ca on cation sites and 4 Si on cation sites, in a cell of 48 formula units, stress-free: the host changes"], "method": "Plane-wave PAW DFT in our DFT code, with static nuclei, in a neutral periodic cell of 48 formula units, Al40Ca4Si4N48. Structures were searched with the learned potential PET-MAD, which also proposed the steps, and relaxed on r²SCAN+rVV10's forces at the k-point (¼, ¼, ¼). Values in r²SCAN, PBEsol and LDA are each relaxed again in that functional, on its own lattice, and HSE06's are single points on the r²SCAN+rVV10 structures. Energies, gaps and charges are taken on four k-points that include Γ, after a search for lower electronic states, which also tries spin in the main method, and in the others if the gap is narrow. A gap is between the last filled and the first empty level there, a defect's included. The smooth cutoff is centred at 570 eV, or 510 eV in HSE06. The cell's size and c/a are free, and it keeps its hexagonal or cubic shape. The cations are in one fixed quasi-random arrangement. Coordinations are Hoppe's effective ones, with their weighted bond lengths. The layered structure is the wurtzite's own cell, relaxed with each column's mean buckling held at zero, so it needn't be a minimum. Rock salt and zinc blende have a quasi-random arrangement of their own. Two cells' levels are lined up by the mean electrostatic potential at their N atoms. There is no vibrational, surface or interface energy.", "known_errors": ["The checks against measurements give mean differences, for r²SCAN+rVV10 unless another method is named. Our marks were set beforehand. A value's is in brackets, and changes between compositions or stresses have to be within 50% of their size, with 80% going the right way.", "The lattice constant a, against AlScN and GaScN films: 0.8% off on 13 values (mark 1%); the changes are 31% off; 9 of 9 go the right way. This met our marks.", "The ratio c/a, against AlScN, AlBN, GaScN and ZnMgO films: 0.9% off on 20 values (mark 1.5%); the changes are 33% off; 12 of 12 go the right way. This met our marks.", "The HSE06 gap, against AlScN, AlBN, AlYN and ZnMgO films: 12% off on 13 values (mark 10%); the changes are 39% off; 7 of 8 go the right way. This missed our marks.", "The dopant's share past which rock salt is lower than wurtzite, against where it first appears in films: 33% off on 4 values (mark 25%). This missed our marks. It's 49% against 35 to 40% in AlScN, 37% against 58% in ZnMgO, and 19% against 30% in AlCrN.", "Other dopants weren't checked, nor the effects of vacancies or strain.", "VASP's r²SCAN+rVV10 differs by 1% on 7 energies (of 339 meV per formula unit on average).", "In undoped crystals, on 33 energies (of 350 meV per formula unit on average), the differences from the RPA are 3% for r²SCAN+rVV10, 5% for r²SCAN, 9% for PBEsol, 6% for LDA and 4% for HSE06.", "A doped cell's stress-free phases are searched twice, the second time harder. So a lower form may remain.", "Another quasi-random arrangement of the dopants changed 36 energies between phases by 5% on average, and 27 meV per formula unit at most."], "energy_over_the_wurtzite_phase_meV_per_formula_unit": {"layered hexagonal (held flat)": {"r²SCAN+rVV10": 244.5, "r²SCAN": 254.9, "PBEsol": 199.2, "LDA": 194.8, "HSE06": 241.5, "methods_agree_on_the_sign": "yes"}, "rock salt": {"r²SCAN+rVV10": 345.5, "r²SCAN": 388.0, "PBEsol": 242.5, "LDA": 227.7, "HSE06": 341.2, "methods_agree_on_the_sign": "yes"}, "zinc blende": {"r²SCAN+rVV10": 28.4, "r²SCAN": 28.7, "PBEsol": 26.8, "LDA": 27.1, "HSE06": 32.1, "methods_agree_on_the_sign": "yes"}}, "lowest_of_these": {"r²SCAN+rVV10": "wurtzite", "r²SCAN": "wurtzite", "PBEsol": "wurtzite", "LDA": "wurtzite", "HSE06": "wurtzite"}, "changes": {"from": "AlN, stress-free", "the layered hexagonal (held flat) phase's energy over the wurtzite phase's, in meV per formula unit": {"r²SCAN+rVV10": 27.1, "r²SCAN": 27.5, "PBEsol": 14.5, "LDA": 13.6, "HSE06": 25.6, "methods_agree_on_the_sign": "yes"}, "the rock salt phase's energy over the wurtzite phase's, in meV per formula unit": {"r²SCAN+rVV10": 44.6, "r²SCAN": 45.8, "PBEsol": 33.8, "LDA": 33.7, "HSE06": 50.8, "methods_agree_on_the_sign": "yes"}, "the zinc blende phase's energy over the wurtzite phase's, in meV per formula unit": {"r²SCAN+rVV10": -19.5, "r²SCAN": -19.6, "PBEsol": -17.7, "LDA": -18.0, "HSE06": -20.2, "methods_agree_on_the_sign": "yes"}, "the wurtzite phase's gap, in eV": {"r²SCAN+rVV10": -1.29, "r²SCAN": -1.3, "PBEsol": -1.15, "LDA": -1.23, "HSE06": -1.24, "methods_agree_on_the_sign": "yes"}, "the wurtzite phase's last filled and first empty levels, in eV": {"HSE06": [0.77, -0.46]}}, "phases": {"wurtzite": {"search": "PET-MAD relaxed 51 starts, of which 51 kept this phase, and r²SCAN+rVV10 refined 2.", "r²SCAN+rVV10": {"a_A": 3.141, "c_A": 5.034, "c_over_a": 1.603, "mean_u": 0.3816, "least_and_most_buckling_of_a_column_A": [0.37, 0.72], "volume_per_cation_site_A3": 21.5, "by_element": {"Al": {"coordination": 3.9, "bond_A": 1.892, "bader_charge_e": 2.5}, "Ca": {"coordination": 4.0, "bond_A": 2.22, "bader_charge_e": 1.42}, "Si": {"coordination": 3.9, "bond_A": 1.786, "bader_charge_e": 3.13}, "N": {"coordination": 3.7, "bond_A": 1.883, "bader_charge_e": -2.46}}}, "r²SCAN": {"a_A": 3.145, "c_A": 5.042}, "PBEsol": {"a_A": 3.149, "c_A": 5.041}, "LDA": {"a_A": 3.124, "c_A": 5.0}, "gap_eV": {"r²SCAN+rVV10": 3.6, "r²SCAN": 3.6, "PBEsol": 2.96, "LDA": 3.19, "HSE06": 4.39}}, "layered hexagonal (held flat)": {"r²SCAN+rVV10": {"a_A": 3.34, "c_A": 4.181, "c_over_a": 1.252, "mean_u": 0.5, "least_and_most_buckling_of_a_column_A": [0.0, 0.0], "volume_per_cation_site_A3": 20.2, "by_element": {"Al": {"coordination": 4.5, "bond_A": 1.952, "bader_charge_e": 2.52}, "Ca": {"coordination": 4.9, "bond_A": 2.199, "bader_charge_e": 1.38}, "Si": {"coordination": 4.8, "bond_A": 1.866, "bader_charge_e": 3.14}, "N": {"coordination": 4.4, "bond_A": 1.95, "bader_charge_e": -2.47}}}, "r²SCAN": {"a_A": 3.344, "c_A": 4.187}, "PBEsol": {"a_A": 3.351, "c_A": 4.181}, "LDA": {"a_A": 3.325, "c_A": 4.142}, "gap_eV": {"r²SCAN+rVV10": 3.46, "r²SCAN": 3.48, "PBEsol": 2.85, "LDA": 3.07, "HSE06": 4.2}, "last_filled_and_first_empty_levels'_shifts_from_the_wurtzite_phase_eV": {"HSE06": [0.45, 0.26]}}, "rock salt": {"search": "PET-MAD relaxed 51 starts, of which 51 kept this phase, and r²SCAN+rVV10 refined 2.", "r²SCAN+rVV10": {"a_A": 4.1, "volume_per_cation_site_A3": 17.24, "by_element": {"Al": {"coordination": 5.8, "bond_A": 2.032, "bader_charge_e": 2.53}, "Si": {"coordination": 5.8, "bond_A": 1.947, "bader_charge_e": 3.11}, "Ca": {"coordination": 6.0, "bond_A": 2.222, "bader_charge_e": 1.37}, "N": {"coordination": 5.7, "bond_A": 2.031, "bader_charge_e": -2.48}}}, "r²SCAN": {"a_A": 4.105}, "PBEsol": {"a_A": 4.108}, "LDA": {"a_A": 4.073}, "gap_eV": {"r²SCAN+rVV10": 4.36, "r²SCAN": 4.35, "PBEsol": 3.57, "LDA": 3.7, "HSE06": 5.03}, "last_filled_and_first_empty_levels'_shifts_from_the_wurtzite_phase_eV": {"HSE06": [0.2, 0.84]}}, "zinc blende": {"search": "PET-MAD relaxed 51 starts, of which 51 kept this phase, and r²SCAN+rVV10 refined 2.", "r²SCAN+rVV10": {"a_A": 4.416, "volume_per_cation_site_A3": 21.53, "by_element": {"Al": {"coordination": 3.9, "bond_A": 1.895, "bader_charge_e": 2.49}, "Si": {"coordination": 3.9, "bond_A": 1.78, "bader_charge_e": 3.12}, "Ca": {"coordination": 4.0, "bond_A": 2.22, "bader_charge_e": 1.42}, "N": {"coordination": 3.7, "bond_A": 1.885, "bader_charge_e": -2.45}}}, "r²SCAN": {"a_A": 4.421}, "PBEsol": {"a_A": 4.425}, "LDA": {"a_A": 4.39}, "gap_eV": {"r²SCAN+rVV10": 2.73, "r²SCAN": 2.77, "PBEsol": 2.15, "LDA": 2.18, "HSE06": 3.44}, "last_filled_and_first_empty_levels'_shifts_from_the_wurtzite_phase_eV": {"HSE06": [0.17, -0.78]}}}, "r²SCAN+rVV10_structure_of_the_wurtzite_phase": {"cell_A": [[9.422, 0.0, 0.0], [0.0, 10.88, 0.0], [0.0, 0.0, 10.069]], "fractional_positions": {"Al": "0.0004 0.9980 0.9997; 0.1654 0.2490 0.9964; 0.0002 0.1675 0.2482; 0.1616 0.4126 0.2518; 0.9989 0.9994 0.4998; 0.1662 0.2535 0.5005; 0.9967 0.1675 0.7487; 0.1647 0.4123 0.7443; 0.0027 0.4991 0.9959; 0.1678 0.7487 0.0054; 0.9973 0.6636 0.2533; 0.1645 0.9174 0.2482; 0.9994 0.5019 0.5030; 0.1534 0.7519 0.4988; 0.9985 0.6681 0.7502; 0.1587 0.9172 0.7574; 0.3324 0.9951 0.9935; 0.5000 0.2554 0.0081; 0.3313 0.1690 0.2453; 0.4988 0.4170 0.2396; 0.4949 0.2516 0.4944; 0.3330 0.1596 0.7547; 0.3275 0.5012 0.0135; 0.4982 0.7416 0.0036; 0.5053 0.9198 0.2519; 0.5107 0.7499 0.4962; 0.5017 0.9126 0.7546; 0.8313 0.2597 0.9933; 0.6657 0.1671 0.2565; 0.6685 0.9982 0.5031; 0.8341 0.2484 0.4987; 0.6651 0.1693 0.7413; 0.8368 0.4201 0.7472; 0.6716 0.5034 0.0042; 0.8363 0.7474 0.9956; 0.8314 0.9200 0.2574; 0.6684 0.5012 0.4968; 0.8356 0.7514 0.5025; 0.6753 0.6696 0.7460; 0.8406 0.9143 0.7473", "Ca": "0.3328 0.0042 0.5029; 0.5039 0.4088 0.7602; 0.3334 0.6697 0.7488; 0.6699 0.0074 0.9860", "Si": "0.3313 0.6618 0.2539; 0.3289 0.4949 0.4939; 0.8371 0.4171 0.2523; 0.6717 0.6653 0.2551", "N": "0.9959 0.0010 0.1892; 0.1628 0.2521 0.1848; 0.0002 0.1689 0.4372; 0.1663 0.4233 0.4374; 0.9999 0.0057 0.6886; 0.1646 0.2458 0.6914; 0.9951 0.1678 0.9410; 0.1693 0.4163 0.9390; 0.9907 0.4947 0.1924; 0.1744 0.7412 0.1997; 0.9940 0.6616 0.4379; 0.1430 0.9057 0.4277; 0.0022 0.4999 0.6904; 0.1413 0.7629 0.6810; 0.0040 0.6629 0.9453; 0.1634 0.9134 0.9505; 0.3344 0.9979 0.1920; 0.5028 0.2491 0.1956; 0.3277 0.1952 0.4243; 0.4938 0.4268 0.4361; 0.3293 0.9929 0.7244; 0.4935 0.2226 0.6737; 0.3355 0.1695 0.9468; 0.4984 0.4259 0.9901; 0.3244 0.5065 0.2048; 0.5032 0.7314 0.2018; 0.3324 0.6575 0.4342; 0.5215 0.9047 0.4318; 0.3146 0.4855 0.6588; 0.5277 0.7583 0.6760; 0.3302 0.6620 0.9710; 0.4822 0.8966 0.9409; 0.6704 0.0036 0.2079; 0.8311 0.2643 0.1916; 0.6676 0.1696 0.4429; 0.8353 0.4155 0.4277; 0.6718 0.9998 0.6987; 0.8348 0.2551 0.6855; 0.6627 0.2044 0.9241; 0.8361 0.4244 0.9388; 0.6829 0.5064 0.2012; 0.8232 0.7455 0.1937; 0.6732 0.6635 0.4274; 0.8343 0.9161 0.4455; 0.6897 0.5110 0.6771; 0.8373 0.7497 0.6886; 0.6680 0.6650 0.9409; 0.8591 0.9017 0.9308"}}, "run_times": ["one phase's search with PET-MAD, and its r²SCAN+rVV10 relaxations in our DFT code, 6 runs (96 atoms): 102 to 265 s each on 8 vCPUs (AMD EPYC).", "one route's r²SCAN+rVV10 relaxations and elastic bands in our DFT code, with starts and steps from PET-MAD (96 atoms): 763 s on 8 vCPUs (AMD EPYC).", "r²SCAN+rVV10 single points in our DFT code, with a search for lower electronic states and Bader charges (96 atoms): 241 s on 16 vCPUs (AMD EPYC).", "the phases, bands and saddle relaxed again in r²SCAN, in our DFT code, with steps from PET-MAD (96 atoms): 295 s on 8 vCPUs (AMD EPYC).", "r²SCAN single points in our DFT code, with a search for lower electronic states (96 atoms): 62 s on 16 vCPUs (AMD EPYC).", "the phases, bands and saddle relaxed again in PBEsol, in our DFT code, with steps from PET-MAD (96 atoms): 294 s on 8 vCPUs (AMD EPYC).", "PBEsol single points in our DFT code, with a search for lower electronic states (96 atoms): 43 s on 16 vCPUs (AMD EPYC).", "the phases, bands and saddle relaxed again in LDA, in our DFT code, with steps from PET-MAD (96 atoms): 274 s on 8 vCPUs (AMD EPYC).", "LDA single points in our DFT code, with a search for lower electronic states (96 atoms): 33 s on 16 vCPUs (AMD EPYC).", "HSE06 single points in our DFT code, with a search for lower electronic states (96 atoms): 39 s on one H200."]}